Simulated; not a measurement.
{"formula": "FeNiRuGe", "space_group": "F-43m", "property": "Bader charges", "method": {"name": "r²SCAN, with Bader's analysis of the density", "program": "our DFT code", "known_error": "In our tests on over 100 crystals, our DFT code's and VASP's mean charges of an element differed by 0.01 e in the median, and by about 0.3 e at most, in perchlorates, where our DFT code's match a calculation with all the electrons."}, "notes": ["A Bader charge is not an oxidation state: in a salt it's usually smaller, and in an alloy it also counts how the atoms share the space.", "Our own script averages the atoms' charges, and gives any maximum of the density on a bond between two like atoms of a non-metal or metalloid to those atoms.", "Electrons between the atoms, as in an electride, count as an atom's unless the density has a maximum there.", "The remaining notes are on the crystal's structure and ground state.", "r²SCAN puts the magnetic metals Cr, Fe and Co too low in energy beside many of their compounds, so one that has been made can seem unstable, most of all where that element is among its competing phases.", "r²SCAN can give a metal moments that are too large, or that the real one lacks, and can choose the wrong order."], "structure": {"cell": {"a": 5.861}, "sites": [["Fe", "4a", 0, 0, 0], ["Ni", "4c", 0.25, 0.25, 0.25], ["Ru", "4d", 0.75, 0.75, 0.75], ["Ge", "4b", 0.5, 0.5, 0.5]], "relaxed_in": "r²SCAN", "starting_structure": "a calculated one from the Open Quantum Materials Database"}, "values": {"mean_charges_e": {"Fe": 0.58, "Ni": -0.1, "Ru": -0.6, "Ge": 0.13}, "mean_basin_volumes_Å3": {"Fe": 10.2, "Ni": 11.3, "Ru": 15.8, "Ge": 13.0}}, "ground_state": {"method": "r²SCAN", "program": "our DFT code", "energy_above_hull_meV_per_atom": 102, "magnetic_order": "ferromagnetic"}, "run_times": {"this_property": ["Our DFT code, r²SCAN single point with Bader charges (4 atoms, 16×16×16 k-mesh, spin-polarised): 1.7 min on 4 vCPUs (Intel Xeon)."]}}